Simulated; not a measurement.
{"formula": "V2CrPt8", "space_group": "C2/m", "property": "relaxed structure and formation energy", "method": {"name": "r²SCAN", "program": "our DFT code", "known_error": "On magnetic metals in our tests, it missed measured formation enthalpies by 0.08 eV per atom and volumes by 2% on average. Its competing phases and elements may have used any of our builds. Put on one zero, their energies agreed within 0.13 meV per atom in nine of ten, but about one magnetic run in fifty ended in another state."}, "notes": ["A learned potential took the relaxation's first steps, and DFT finished it. No distortion of lower symmetry was looked for, except any that an order of spins or orbitals brings, so the crystal may be unstable against one.", "The values with spin–orbit coupling rest on a further run, with no atom moved and the spins started along c. All the others leave it out. In our tests on six compounds, our DFT code and VASP differed by 0.01 eV per atom on average in the coupling's effect on the formation energy.", "The hull is built from a list of measured and predicted phases of these elements, in the same method. Most of those were relaxed by a learned potential and then loosely by DFT, which in a few left the potential's cell as it was.", "In our tests the cohesive energies of 22 transition metals missed by 0.4 eV per atom on average, and a compound carries its elements' errors in proportion.", "The states at the Fermi level are averaged over about 0.1 eV.", "A label such as Pt1 counts that element's sites, in the structure's order.", "The formation energy is relative to bcc V, antiferromagnetic bcc Cr and fcc Pt.", "Our list of phases has no other structure of this formula, so none was compared.", "r²SCAN puts the magnetic metals Cr, Fe and Co too low in energy beside many of their compounds, so one that has been made can seem unstable, most of all where that element is among its competing phases. In our tests, the formation energies of CoSb, Co₂P, Zr₂Co, HfCo₂, FeGe, FeSi and Cr₃Si lay about 0.1 to 0.2 eV per atom above measured ones, but those of Pt's alloys with Cr or Fe (CrPt₃, FePt, FePt₃ and Fe₃Pt) lay about as far below.", "r²SCAN can give a metal moments that are too large, or that the real one lacks, and can choose the wrong order."], "structure": {"cell": {"a": 14.002, "b": 3.882, "c": 6.235, "beta": 106.38}, "sites": [["V", "4i", 0.2776, 0, 0.3482], ["Cr", "2a", 0, 0, 0], ["Pt", "4i", 0.1008, 0, 0.4556], ["Pt", "4i", 0.1811, 0, 0.9146], ["Pt", "4i", 0.3563, 0, 0.8003], ["Pt", "4i", 0.4545, 0, 0.2704]], "relaxed_in": "r²SCAN", "before_relaxation": {"source": "a calculated one from the Alexandria database", "space_group": "C2/m", "cell": {"a": 14.058, "b": 3.914, "c": 6.256, "beta": 106.58}, "sites": [["V", "4i", 0.2785, 0, 0.3484], ["Cr", "2a", 0, 0, 0], ["Pt", "4i", 0.1009, 0, 0.4535], ["Pt", "4i", 0.181, 0, 0.9136], ["Pt", "4i", 0.3552, 0, 0.7987], ["Pt", "4i", 0.4553, 0, 0.2672]]}}, "values": {"formation_energy_eV_per_atom": -0.452, "energy_above_hull_meV_per_atom": 42, "cohesive_energy_eV_per_atom": 5.75, "band_gap_eV": 0.0, "states_at_fermi_level_per_eV_per_atom": 0.83, "unenhanced_sommerfeld_coefficient_mJ_per_K2_per_mol_of_atoms": 1.96, "density_g_per_cm3": 17.51, "volume_Å3_per_atom": 14.78, "magnetic_order": "antiferromagnetic", "kind_of_order_is_decided_in_this_method": true, "net_moment_μB_per_formula_unit": 0.0, "formation_energy_with_spin_orbit_eV_per_atom": -0.437, "band_gap_with_spin_orbit_eV": 0.0, "states_at_fermi_level_with_spin_orbit_per_eV_per_atom": 0.85, "dimensions_of_bonding": 3, "is_polar": false, "nearest_neighbours_Å": {"V–Pt": 2.64, "Cr–Pt": 2.73}, "neighbours": {"V": "10 Pt at 2.64 to 2.74 Å and 2 V at 2.96 Å [cuboctahedron]", "Cr": "12 Pt at 2.73 to 2.82 Å [cuboctahedron]", "Pt1": "3 V (2 at 2.64 and 1 at 2.74 Å), 8 Pt at 2.69 to 3.03 Å and 1 Cr at 2.79 Å [cuboctahedron]", "Pt2": "3 V (1 at 2.66 and 2 at 2.71 Å), 8 Pt at 2.73 to 2.78 Å and 1 Cr at 2.73 Å [cuboctahedron]", "Pt3": "3 V (2 at 2.68 and 1 at 2.72 Å), 7 Pt at 2.69 to 2.87 Å and 2 Cr at 2.82 Å [cuboctahedron]", "Pt4": "1 V at 2.66 Å, 9 Pt at 2.73 to 2.87 Å and 2 Cr at 2.76 Å [cuboctahedron]"}, "shortest_distances_of_other_pairs_Å": {"V–Cr": 3.88, "Cr–Cr": 3.88}, "lowest_mixture_of_other_formulas": [{"formula": "V2CrPt9", "space_group": "P4/mmm", "share_of_atoms": 0.818, "formation_energy_eV_per_atom": -0.474, "structure_is_from": "Alexandria"}, {"formula": "VPt2", "space_group": "Immm", "share_of_atoms": 0.136, "formation_energy_eV_per_atom": -0.615, "structure_is_from": "the Materials Project"}, {"formula": "CrPt", "space_group": "P4/mmm", "share_of_atoms": 0.045, "formation_energy_eV_per_atom": -0.477, "structure_is_from": "the Materials Project"}], "energy_above_that_mixture_meV_per_atom": 42}, "run_times": {"relaxation_and_ground_state": ["The learned potential PET-OMat, first guess at the structure, which DFT may not use (11 atoms): 9 s on 4 vCPUs (AMD EPYC).", "Our DFT code, r²SCAN single point (11 atoms, 72 k-points, spin-polarised): 3.6 min on 4 vCPUs (AMD EPYC).", "Our DFT code, r²SCAN relaxation, 2 runs (spin-polarised): 27 s (11 atoms, 240 k-points, 5 steps) and 37 s (22 atoms, 120 k-points, 7 steps) on 16 vCPUs (AMD EPYC).", "Our DFT code, r²SCAN single point, 18 runs (spin-polarised): from 12 s (11 atoms, 360 k-points, light settings) to 60 s (22 atoms, 168 k-points, light settings) on 16 vCPUs, summing to 9.3 min.", "Our DFT code, r²SCAN single point with band energies (22 atoms, 294 k-points, bands at 218 k-points, spin-polarised): 96 s on 16 vCPUs (AMD EPYC).", "Our DFT code, r²SCAN single point with density of states (22 atoms, 70 k-points, 560-point k-mesh for the density of states, spin-polarised): 45 s on 16 vCPUs (AMD EPYC).", "Our DFT code, r²SCAN+SOC single point with density of states (22 atoms, 70 k-points, 560-point k-mesh for the density of states): 3.5 min on 16 vCPUs (AMD EPYC).", "Together these used 4.6 vCPU-hours."]}}